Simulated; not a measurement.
{"formula": "Pd5GeSi", "space_group": "P4/mmm", "property": "relaxed structure and formation energy", "method": {"name": "r²SCAN", "program": "dft", "known_error": "On alloys and other crystals with few anions or none in our tests, it missed measured formation enthalpies by 0.05 eV per atom and volumes by 1.5% on average. Its competing phases and elements may have used any of our builds. Put on one zero, their energies agreed within 0.13 meV per atom in nine of ten, but about one magnetic run in fifty ended in another state."}, "notes": ["A learned potential took the relaxation's first steps, and DFT finished it. No distortion of lower symmetry was looked for, except any that an order of spins or orbitals brings, so the crystal may be unstable against one.", "The hull is built from a list of measured and predicted phases of these elements, in the same method. Most of those were relaxed by a learned potential and then loosely by DFT, which in a few left the potential's cell as it was.", "In our tests the cohesive energies of 22 transition metals missed by 0.4 eV per atom on average, and a compound carries its elements' errors in proportion.", "The states at the Fermi level are averaged over about 0.1 eV.", "A label such as Pd1 counts that element's sites, in the structure's order.", "The formation energy is relative to fcc Pd (ferromagnetic in r²SCAN, unlike the real metal; the moments lower that metal by about 10 meV per Pd atom), diamond Ge and diamond Si.", "Our list of phases has no other structure of this formula, so none was compared."], "values": {"formation_energy_eV_per_atom": -0.517, "energy_above_hull_meV_per_atom": 54, "cohesive_energy_eV_per_atom": 4.67, "band_gap_eV": 0.0, "states_at_fermi_level_per_eV_per_atom": 0.15, "unenhanced_sommerfeld_coefficient_mJ_per_K2_per_mol_of_atoms": 0.35, "density_g_per_cm3": 10.04, "volume_Å3_per_atom": 14.95, "magnetic_order": "none", "dimensions_of_bonding": 3, "is_polar": false, "nearest_neighbours_Å": {"Pd–Si": 2.43, "Pd–Ge": 2.77}, "neighbours": {"Pd1": "4 Ge at 2.77 Å and 8 Pd at 2.78 Å [cuboctahedron]", "Pd2": "2 Si at 2.43 Å (107° apart), 7 Pd (4 at 2.77, 2 at 2.78 and 1 at 2.87 Å) and 2 Ge at 2.78 Å", "Ge": "12 Pd (4 at 2.77 and 8 at 2.78 Å) [cuboctahedron]", "Si": "8 Pd at 2.43 Å [cube]"}, "shortest_distances_of_other_pairs_Å": {"Ge–Ge": 3.92, "Si–Si": 3.92}, "lowest_mixture_of_other_formulas": [{"formula": "Pd3Si", "space_group": "Pnma", "share_of_atoms": 0.413, "formation_energy_eV_per_atom": -0.608, "structure_is_from": "the Materials Project"}, {"formula": "Pd6Ge2Si", "space_group": "P-62m", "share_of_atoms": 0.357, "formation_energy_eV_per_atom": -0.595, "structure_is_from": "OQMD"}, {"formula": "Pd21Ge8", "space_group": "I4_1/a", "share_of_atoms": 0.23, "formation_energy_eV_per_atom": -0.468, "structure_is_from": "the Materials Project"}], "energy_above_that_mixture_meV_per_atom": 54}, "structure": {"cell": {"a": 3.919, "c": 6.816}, "sites": [["Pd", "1a", 0, 0, 0], ["Pd", "4i", 0, 0.5, 0.2892], ["Ge", "1c", 0.5, 0.5, 0], ["Si", "1b", 0, 0, 0.5]], "relaxed_in": "r²SCAN", "before_relaxation": {"source": "a guess, made by putting other elements into another crystal's structure, and relaxing or resizing it with learned potentials", "space_group": "P4/mmm", "cell": {"a": 3.916, "c": 6.82}, "sites": [["Pd", "1a", 0, 0, 0], ["Pd", "4i", 0, 0.5, 0.2875], ["Ge", "1c", 0.5, 0.5, 0], ["Si", "1b", 0, 0, 0.5]]}}, "notes_on_the_results": {"notes": ["The relaxed crystal is itself among the listed phases, one built by analogy with a form of Pd₅SnSi.", "No lower state came from starting with parallel spins.", "Its electrons could fill whole bands, but these overlap the next by at least 1.98 eV."]}, "run_times": {"relaxation_and_ground_state": ["The learned potential PET-MAD, first guess at the structure, which DFT may not use (7 atoms): 12 s on 4 vCPUs (AMD EPYC).", "r²SCAN single point, 5 runs (7 atoms): from 6 s (294 k-points, light settings) to 12 s (810 k-points) on 4 vCPUs (AMD EPYC), summing to 43 s.", "r²SCAN relaxation (7 atoms, 384 k-points, 4 steps): 13 s on 4 vCPUs (AMD EPYC).", "r²SCAN single point with band energies (7 atoms, 392 k-points, bands at 205 k-points): 14 s on 4 vCPUs (AMD EPYC).", "Together these used 5.5 vCPU-minutes."]}}